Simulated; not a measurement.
{"formula": "HoMn2Si2", "space_group": "I4/mmm", "property": "orbital make-up of the electronic states", "method": {"name": "r²SCAN, with Löwdin's projections of the states", "program": "our DFT code", "known_error": "In our tests on 61 crystals, our DFT code and VASP agreed within 0.05 eV on a centre and 1 point on a share nine times in ten, but another choice of orbitals often changes a share by 10 to 60% of itself, and typically moves a centre by 0.1 eV, or by 0.3 for an early metal's d and 0.7 for a metal's p."}, "notes": ["Our DFT code projects the states on free atoms' orbitals, made orthogonal by Löwdin's method, and our own script averages over energy, so counts and shares are approximate.", "A shell's centre is the mean energy of the middle 80% of its filled states, over all its element's atoms, and its marks are the means around their 10% and 90% points. Its count includes its share of the bonds, so a formally empty shell has one too.", "Energies are from the Fermi level, and states are counted down to −12 eV, or −17 for Ho 5d and Si 3p. A shell may have gaps between its marks, so its centre is a mean and needn't be a level. Weight in a distant band can pull a mark far out, and the centre too.", "Densities of states are of both spins, and are converged to about 5%, except beside narrow peaks and in dips. Those at the Fermi level are averaged over about 0.1 eV, so beside a steep edge they take in its tail.", "The rest of the states lies in shells that aren't named, such as most elements' outer s, or in no orbital, as between the atoms. Most metals' empty p shells aren't projected on, so their neighbours' counts and shares take in part of that weight.", "The d shell of Ho is wide enough to take in part of the neighbours' states, so its weight in the filled states and at the Fermi level can be too high.", "The remaining notes are on the crystal's structure and ground state.", "Ho is calculated as trivalent, with its 4f electrons held in the core, so their moment and levels are left out. Its PAW file is pslibrary's, regenerated with an added f projector that was set by agreement with VASP.", "r²SCAN can give a metal moments that are too large, or that the real one lacks, and can choose the wrong order."], "values": {"filled_shells": {"Ho 5d": {"electrons_per_atom": 2.3, "centre_eV": -2.79, "lower_mark_eV": -8.0, "upper_mark_eV": -0.4}, "Mn 3d": {"electrons_per_atom": 5.9, "centre_eV": -2.16, "lower_mark_eV": -4.1, "upper_mark_eV": -0.7}, "Si 3p": {"electrons_per_atom": 3.1, "centre_eV": -3.36, "lower_mark_eV": -6.1, "upper_mark_eV": -1.3}}, "states_at_the_fermi_level_per_eV_per_atom": 0.37, "mean_states_per_eV_per_atom_in_ranges_from_the_fermi_level": {"−1.5 to 0 eV": 0.75, "−0.3 to 0 eV": 0.47, "0 to 0.3 eV": 0.38, "0 to 1.5 eV": 0.55}, "shares_at_the_fermi_level_percent": {"Mn 3d": 63, "Ho 5d": 16, "Si 3p": 11, "the rest": 10}, "states_at_the_fermi_level_per_eV_per_atom_of_its_element": {"Ho 5d": 0.3, "Mn 3d": 0.59, "Si 3p": 0.1}}, "structure": {"cell": {"a": 3.865, "c": 10.444}, "sites": [["Ho", "2a", 0, 0, 0], ["Mn", "4d", 0, 0.5, 0.25], ["Si", "4e", 0, 0, 0.3829]], "relaxed_in": "r²SCAN", "starting_structure": "a measured one from the Crystallography Open Database"}, "ground_state": {"method": "r²SCAN", "program": "our DFT code", "energy_above_hull_meV_per_atom": 0, "magnetic_order_without_4f_moments": "antiferromagnetic"}, "notes_on_the_results": {"notes": ["Within 1.5 eV of the Fermi level the density of states, per eV and atom and averaged over about 0.1 eV, is highest (1.07) at −1.40 eV. Within 1.5 eV of the Fermi level it is lowest (0.23) at +0.55 eV."]}, "run_times": {"this_property": ["Our DFT code, r²SCAN single point with density of states (10 atoms, 324 k-points, 2,023-point k-mesh for the density of states, spin-polarised): 15 s on 16 vCPUs (AMD EPYC)."]}}